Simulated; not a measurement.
{"formula": "BaAgGa2", "space_group": "R-3m", "property": "optical response and colour of a metal", "method": {"name": "r²SCAN", "program": "dft", "known_error": "In our tests on 21 metals, its reflectance near 633 nm missed the measured one by 4 percentage points in the median, but by 19 to 28 in copper, TiN and AuAl₂, and in an earlier test by 38 in VN."}, "notes": ["The spectrum is that of independent particles, without local fields or spin–orbit coupling. The free electrons' damping isn't calculated, but taken as 0.1 eV. The transitions between bands are smeared by 0.1 eV, and their lifetimes, which would smooth peaks and dips, are left out.", "A reflectance is a flat surface's at normal incidence, and the colour is that of its mirror reflection in daylight. They and ε are means over polarisations. The film is free-standing and has that mean ε, and the sunlight is AM1.5G. The sphere is far smaller than the wavelength, and a value for a range is a mean over photon energy. The dip is the lowest clear local minimum from 390 to 750 nm, and its place is only rough.", "r²SCAN puts the filled d bands of Ag too high, so any transitions from them begin too low, in a true metal by some tenths of an eV.", "The lowest plasmon is taken as the first energy at which ε₁ rises through zero with an ε₂ under 2, or under 5 if that zero is sharp. The strongest peak of energy loss can lie far higher. Over 8 eV ε₁ often grazes zero, so the plasmon can be many eV wide, and another zero could have counted. Its energy hasn't been tested against measurement."], "structure": {"cell": {"a": 4.471, "c": 18.124}, "sites": [["Ba", "3a", 0, 0, 0], ["Ag", "3b", 0, 0, 0.5], ["Ga", "6c", 0, 0, 0.2048]], "relaxed_in": "r²SCAN", "starting_structure": "a calculated one from the Alexandria database"}, "values": {"unscreened_plasma_energy_of_free_electrons_eV": 4.49, "least_unscreened_plasma_energy_over_polarisations_eV": 2.59, "polarisation_of_plasmon_and_onset": "across c", "lowest_plasmon_eV": 10.55, "interband_onset_eV": null, "reflectance_percent": {"450 nm": 40, "550 nm": 43, "633 nm": 48, "650 nm": 48}, "permittivity_at_633_nm": {"ε1": -2.0, "ε2": 8.9}, "dip_in_reflectance": {"wavelength_nm": 420, "reflectance_percent": 40}, "interband_ε2": {"0.5 eV": 56, "0.75 eV": 29, "1 eV": 16, "1.25 eV": 14, "1.5 eV": 12, "2 eV": 8.5, "3 eV": 9.8, "5 eV": 5.9}, "plasmonic_quality_−ε1/ε2_at_633_nm": 0.22, "colour_CIELAB": {"L*": 72, "a*": 2, "b*": 4, "C*": 4}, "sunlight_absorbed_by_an_opaque_piece_percent": 46, "daylight_through_a_10_nm_film_percent": 43, "width_of_hyperbolic_range_eV": 0.0, "absorption_of_a_small_sphere_in_water_um2_per_um3": {"400 to 700 nm": 19, "700 to 1350 nm": 8.6}, "mean_interband_ε2_from_800_to_2500_nm": 22}, "ground_state": {"method": "r²SCAN", "program": "dft", "energy_above_hull_meV_per_atom": 85, "magnetic_order": "none"}, "notes_on_the_results": {"notes": ["The free electrons' plasma energy is 4.49 eV (5.2 across c and 2.6 along c). The plasmon is given for light polarised across c, where the crystal conducts best. With the transitions between bands, the lowest plasmon lies at 10.55 eV, where that polarisation's ε₁ rises through zero and ε₂, with the free electrons' part, is 0.72.", "Up to 8 eV, the mean ε₂ of the transitions between bands has a local peak of 11 at 3.2 eV. For light polarised across c, the ε₂ of the transitions between bands is already over 1 at 0.3 eV, the lowest energy that is looked at, so no onset is given. A clear window, in which it stays under 1 just above the plasmon, is looked for only where the plasmon lies under 5 eV.", "At 633 nm, by axis, ε is −6.5 + 11i across c and 7.0 + 4.3i along c. Depending on the polarisation, it reflects 59% across c and 25% along c, a contrast of 34 points.", "The absorption of a small sphere of it in water has no strong, clear peak between 0.5 and 5 eV, but rises to 99 μm² per μm³ by 5 eV. The sphere's plasmon needs ε₁ near −3.5 and a small ε₂.", "From 1.19 eV to 4.18 eV, ε₁ is negative for one polarisation and positive for another. But to count as hyperbolic it has to be larger in size than ε₂ in both, and no such range is 0.05 eV wide. Within that stretch it comes nearest at 3.42 eV, where ε is −6.0 + 9.6i across c and 9.0 + 14i along c."]}, "run_times": {"this_property": ["r²SCAN single point with independent-particle optics (4 atoms, 675 k-points, 63 bands, k·p interpolation between the k-points): 40 s on 4 vCPUs (AMD EPYC)."]}}